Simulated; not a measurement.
{"material": "amorphous SiO₂/largely crystalline HfO₂ with an oxide layer of 75% Ti and 25% Tb", "family": "dipole layers between amorphous silica and largely crystalline hafnia", "design": {"dopant": "Tb", "codopant": "Ti", "share": 75}, "added_cations_1e14_per_cm2": {"Tb": 1.81, "Ti": 5.44}, "method": "Learned potentials made this structure. NEP89 quenched the two films, and PET-MAD relaxed them, and then, with every mass set to 25 u, melted the middle of the stack at 5000 K, held it at 3200 K for 4.5 ps, cooled it to 1400 K in 9 ps and then to 100 K, and relaxed it. r²SCAN in our DFT code at 500 eV (PAW, Γ point, dipole correction) then relaxed it for up to 12 steps, towards 0.12 eV/Å. Atoms tagged 0 stayed where the potentials put them, and those tagged 2 moved as one body. The undoped stacks' and crystalline oxides' values were calculated beforehand in our DFT code, with the same PAW files. A threshold shift is the vacuum step of a blank, which is the same stack with a layer of HfO₂, less this stack's. The learned potential is poor for open 4f shells, so it melted Y in place of Tb, and only the DFT relaxation tells the two apart. There Tb is trivalent, with its 4f electrons held in the core, so their levels are left out of the gap.", "check_against_measurements": "This method missed its check: for six elements, differences between mean shifts were 0.32 V off, where 0.25 was allowed and predicting no change gives 0.44. That supports a large change's direction, and not its size. The other quantities are unchecked. No measured shift was compared for Tb. Measured with Ti alone, in other stacks: about +0.25 V for 1 nm of its oxide (Maeng et al., Applied Physics Letters 96, 082905, 2010).", "limits": "There is no silicon channel, gate metal or fixed charge, and the layer was put at the interface by hand. The potentials have no explicit long-range electrostatics. PET-MAD's energies favour large dipoles more than r²SCAN's do, so it probably exaggerates differences between layers. The slab's free faces can set its gap. The melt's height is fixed by an assumed volume for each oxide, which the added thickness mostly repeats.", "note": "This is one small glass. Its step scatters from glass to glass by 0.6 to 1.2 V, depending on the layer, so only the mean of many is a prediction. A state's shares are as our DFT code divides it among the atoms, and another division would give other shares.", "caution": "Some of these results are doubtful; see the notes after them.", "zero_of_the_shifts": "The blank only adds HfO₂ to HfO₂, which should shift nothing, yet its vacuum step lies 0.26 ± 0.05 V from that of the stack with no layer, for an unknown cause. So the zero of these shifts is unsure by about that much, and those from the blank were mostly more negative than the measured ones. This layer's mean shift is negative from the blank and positive from the stack with no layer, so the calculation doesn't show which way it moves a threshold.", "threshold_shift_of_all_cells_V": {"mean": -0.127, "standard_error": 0.06, "cells": 128, "mean_from_the_stack_with_no_layer": 0.138}, "r2SCAN": {"vacuum_step_hafnia_less_silica_eV": -2.035, "slab_gap_eV": 3.44, "highest_filled_state_shares": {"O": 0.92, "Si": 0.01, "Hf": 0.02, "Ti": 0.05, "Tb": 0.0}, "lowest_empty_state_shares": {"O": 0.22, "Si": 0.02, "Hf": 0.03, "Ti": 0.73, "Tb": 0.0}, "threshold_shift_V": 0.535, "largest_force_left_eV_per_angstrom": 0.307, "dopants": {"Tb": {"effective_coordination_number": 6.65, "oxygen_bond_angstrom": 2.337, "share_of_its_oxygens_on_Si": 0.62, "share_of_its_oxygens_on_Hf": 0.54}, "Ti": {"effective_coordination_number": 4.44, "oxygen_bond_angstrom": 1.892, "share_of_its_oxygens_on_Si": 0.36, "share_of_its_oxygens_on_Hf": 0.64}}, "Si_O_Si_bridges": 40, "oxygens_on_one_Si": 17, "O_O_bonds": 0}, "structure_from_the_learned_potentials": {"cell_angstrom": [10.5, 10.5, 29.0], "elements": "O Si O O O O Si O O O Si O O O Si O O Si O Si O Si O O O Si O Si Si O Si Si O O O O Si O O O O O Si O O O O O Si Si Si Si O O O O O O O O Si O O Si Si Si O O Si O Si O O Hf O Hf Hf Hf Hf O Hf O Hf Hf O O Hf O Hf O Hf O Hf O O Hf O O O Hf O Hf O O O O O O O O O O Hf O O O O O O O O O O O Hf Hf Hf O Hf O O Hf O O O O Hf O Hf O Hf O O O Ti Ti O Ti Ti Tb O Ti Ti O O O O O O Tb O O O O O O O", "tags": "01010000100110100100010101110100001000111101111011010101101111101001001111221122122112121211222211111221222112212122211112221221111212111222212111111111111111111111111", "positions_angstrom": [[2.121, 7.28, 5.244], [6.51, 8.715, 9.985], [10.264, 1.556, 7.979], [6.572, 1.462, 16.193], [2.691, 8.242, 7.733], [8.355, 8.876, 6.798], [4.831, 10.38, 6.127], [0.05, 10.174, 6.018], [6.432, 2.391, 13.166], [6.27, 8.581, 8.366], [0.687, 0.964, 6.755], [10.473, 9.15, 11.421], [1.472, 2.659, 9.927], [10.127, 7.461, 5.615], [1.434, 9.069, 12.2], [0.096, 8.623, 8.031], [5.405, 4.219, 6.394], [6.104, 5.697, 10.021], [1.073, 3.748, 7.584], [0.381, 2.865, 8.738], [3.674, 9.359, 5.549], [8.988, 4.564, 10.647], [3.021, 3.514, 5.721], [7.952, 9.31, 10.504], [0.8, 4.905, 5.26], [8.988, 5.225, 17.228], [9.646, 5.841, 18.599], [3.795, 4.572, 11.895], [0.868, 6.426, 5.828], [5.108, 4.889, 11.018], [1.425, 3.586, 6.008], [3.498, 0.993, 8.35], [4.831, 1.484, 5.653], [4.603, 10.494, 7.72], [9.176, 2.635, 14.082], [6.742, 6.724, 6.636], [9.913, 8.779, 6.568], [4.023, 2.496, 7.952], [3.454, 0.811, 9.936], [2.434, 5.276, 11.401], [7.339, 4.253, 14.637], [7.641, 5.168, 9.938], [6.857, 8.356, 6.88], [1.452, 7.152, 9.857], [1.445, 0.909, 11.981], [9.619, 3.547, 9.537], [6.234, 7.218, 10.548], [1.055, 6.288, 7.446], [1.167, 6.31, 11.229], [7.933, 8.31, 14.551], [1.317, 7.613, 8.336], [8.934, 9.563, 11.811], [0.813, 2.128, 5.605], [9.148, 0.547, 12.441], [2.126, 0.716, 7.498], [4.371, 0.667, 12.453], [3.333, 2.944, 11.787], [6.137, 9.443, 5.884], [8.365, 3.922, 12.017], [1.408, 9.481, 13.768], [4.003, 10.32, 11.115], [10.203, 5.614, 10.992], [1.471, 7.414, 12.393], [5.452, 5.758, 7.007], [7.794, 3.272, 13.404], [3.242, 7.932, 6.216], [4.287, 6.706, 6.4], [5.356, 9.652, 10.588], [4.372, 2.923, 6.409], [5.309, 5.519, 8.614], [1.764, 2.412, 11.492], [8.241, 8.716, 13.01], [6.165, 0.421, 18.607], [6.987, 3.307, 16.475], [2.558, 3.359, 21.735], [4.308, 4.773, 22.221], [3.236, 3.308, 16.426], [9.528, 0.462, 19.274], [4.308, 10.02, 22.234], [6.062, 5.885, 21.941], [6.038, 5.481, 18.985], [9.557, 3.355, 21.739], [0.808, 4.771, 22.221], [2.282, 2.842, 19.616], [2.553, 4.218, 18.202], [2.558, 0.633, 21.938], [9.445, 3.647, 19.607], [4.307, 8.646, 23.706], [0.238, 4.121, 14.528], [7.804, 3.398, 23.694], [2.374, 8.881, 19.6], [9.322, 0.647, 17.336], [9.559, 2.104, 23.323], [2.557, 8.607, 21.751], [4.304, 3.401, 23.692], [0.809, 10.019, 22.234], [8.917, 3.582, 17.578], [3.203, 7.063, 19.131], [4.421, 10.192, 15.78], [6.014, 2.113, 19.792], [7.774, 4.684, 20.142], [7.81, 4.771, 22.224], [0.807, 6.205, 23.752], [2.795, 9.279, 17.679], [4.308, 0.962, 23.751], [6.055, 3.361, 21.737], [6.055, 8.608, 21.751], [8.216, 1.949, 19.8], [6.163, 3.45, 18.378], [0.808, 0.961, 23.753], [0.811, 3.4, 23.692], [5.478, 8.629, 17.653], [2.558, 7.352, 23.33], [4.599, 4.865, 20.141], [7.813, 6.205, 23.755], [9.558, 0.628, 21.943], [6.06, 0.633, 21.941], [0.744, 10.031, 20.096], [3.593, 1.928, 14.806], [5.096, 3.864, 16.036], [0.8, 7.373, 19.801], [9.559, 5.883, 21.937], [9.556, 8.604, 21.75], [4.308, 6.206, 23.75], [6.085, 9.061, 19.506], [7.806, 10.018, 22.236], [6.058, 2.109, 23.322], [0.339, 5.714, 13.611], [2.412, 0.212, 15.951], [8.0, 9.699, 20.151], [9.952, 5.338, 15.981], [2.559, 2.11, 23.32], [4.246, 9.598, 20.164], [2.557, 5.885, 21.936], [0.867, 4.528, 20.088], [0.776, 9.481, 16.226], [9.233, 7.606, 19.794], [7.808, 0.96, 23.756], [9.56, 7.351, 23.33], [0.808, 8.646, 23.706], [6.06, 7.354, 23.332], [7.395, 5.496, 17.1], [7.803, 8.645, 23.708], [1.717, 6.698, 17.13], [3.718, 7.586, 17.154], [5.973, 10.273, 16.6], [2.831, 9.256, 11.381], [0.107, 1.331, 13.331], [1.706, 6.021, 18.759], [1.079, 7.352, 14.863], [0.909, 1.402, 14.913], [9.527, 9.504, 16.566], [4.588, 2.226, 13.335], [2.53, 1.643, 17.341], [7.161, 7.228, 19.509], [3.534, 7.326, 15.384], [6.774, 7.247, 14.543], [7.563, 9.525, 15.67], [4.056, 1.991, 19.853], [5.339, 5.852, 15.066], [9.406, 8.014, 15.23], [0.38, 2.069, 19.443], [2.013, 4.278, 15.336], [9.442, 8.777, 18.262], [4.868, 6.13, 17.387], [0.764, 3.104, 12.608], [4.331, 4.489, 13.414]]}, "structure_after_r2SCAN": {"cell_angstrom": [10.5, 10.5, 29.0], "elements": "O Si O O O O Si O O O Si O O O Si O O Si O Si O Si O O O Si O Si Si O Si Si O O O O Si O O O O O Si O O O O O Si Si Si Si O O O O O O O O Si O O Si Si Si O O Si O Si O O Hf O Hf Hf Hf Hf O Hf O Hf Hf O O Hf O Hf O Hf O Hf O O Hf O O O Hf O Hf O O O O O O O O O O Hf O O O O O O O O O O O Hf Hf Hf O Hf O O Hf O O O O Hf O Hf O Hf O O O Ti Ti O Ti Ti Tb O Ti Ti O O O O O O Tb O O O O O O O", "tags": "01010000100110100100010101110100001000111101111011010101101111101001001111221122122112121211222211111221222112212122211112221221111212111222212111111111111111111111111", "positions_angstrom": [[2.121, 7.28, 5.244], [6.59, 8.669, 9.942], [10.264, 1.556, 7.979], [6.581, 1.014, 15.596], [2.691, 8.242, 7.733], [8.355, 8.876, 6.798], [4.831, 10.38, 6.127], [0.05, 10.174, 6.018], [6.33, 2.418, 12.736], [6.27, 8.581, 8.366], [0.687, 0.964, 6.755], [10.539, 9.154, 11.632], [1.486, 2.483, 9.849], [10.127, 7.461, 5.615], [1.659, 9.171, 12.124], [0.096, 8.623, 8.031], [5.405, 4.219, 6.394], [6.056, 5.698, 10.02], [1.073, 3.748, 7.584], [0.381, 2.865, 8.738], [3.674, 9.359, 5.549], [8.975, 4.668, 10.511], [3.021, 3.514, 5.721], [8.159, 9.097, 10.188], [0.8, 4.905, 5.26], [8.72, 4.934, 16.712], [9.353, 5.467, 18.121], [3.678, 4.5, 11.742], [0.868, 6.426, 5.828], [5.062, 4.876, 11.01], [1.425, 3.586, 6.008], [3.498, 0.993, 8.35], [4.831, 1.484, 5.653], [4.603, 10.494, 7.72], [9.022, 2.496, 13.807], [6.742, 6.724, 6.636], [9.913, 8.779, 6.568], [4.023, 2.496, 7.952], [3.549, 0.819, 9.941], [2.35, 5.202, 11.212], [7.231, 4.076, 14.38], [7.569, 5.14, 9.864], [6.857, 8.356, 6.88], [1.422, 7.189, 9.871], [1.464, 0.665, 11.905], [9.649, 3.576, 9.522], [6.189, 7.215, 10.556], [1.055, 6.288, 7.446], [1.091, 6.303, 11.283], [7.863, 8.057, 14.107], [1.317, 7.613, 8.336], [8.945, 9.522, 11.561], [0.813, 2.128, 5.605], [8.959, 0.615, 11.906], [2.126, 0.716, 7.498], [4.402, 0.654, 12.454], [3.3, 2.839, 11.68], [6.137, 9.443, 5.884], [8.483, 4.056, 11.961], [1.949, 9.34, 13.741], [4.189, 10.325, 11.077], [10.079, 5.811, 10.757], [1.636, 7.496, 12.303], [5.452, 5.758, 7.007], [7.682, 3.202, 13.088], [3.242, 7.932, 6.216], [4.287, 6.706, 6.4], [5.624, 9.771, 10.63], [4.372, 2.923, 6.409], [5.309, 5.519, 8.614], [1.806, 2.165, 11.382], [8.033, 8.834, 12.705], [5.938, 0.018, 18.119], [6.846, 2.835, 16.015], [2.314, 2.891, 21.243], [4.065, 4.305, 21.729], [3.028, 3.083, 16.021], [9.292, 0.064, 18.833], [4.064, 9.552, 21.742], [5.819, 5.417, 21.448], [5.822, 5.059, 18.543], [9.313, 2.887, 21.247], [0.564, 4.302, 21.729], [2.068, 2.376, 19.049], [2.39, 3.9, 17.826], [2.314, 0.165, 21.446], [9.228, 3.245, 19.083], [4.063, 8.178, 23.214], [0.004, 4.112, 14.002], [7.56, 2.93, 23.202], [2.153, 8.467, 19.13], [9.125, 0.302, 16.907], [9.315, 1.636, 22.831], [2.314, 8.139, 21.259], [4.061, 2.933, 23.2], [0.565, 9.551, 21.742], [8.738, 3.281, 17.018], [3.055, 6.654, 18.749], [4.286, 10.028, 15.482], [5.764, 1.783, 19.326], [7.502, 4.199, 19.639], [7.566, 4.303, 21.732], [0.564, 5.737, 23.26], [2.686, 8.86, 17.248], [4.065, 0.494, 23.259], [5.811, 2.893, 21.245], [5.812, 8.14, 21.259], [7.962, 1.555, 19.272], [5.894, 3.029, 17.808], [0.565, 0.493, 23.261], [0.567, 2.931, 23.2], [5.326, 8.137, 17.184], [2.315, 6.884, 22.838], [4.405, 4.325, 19.66], [7.57, 5.737, 23.262], [9.314, 0.16, 21.451], [5.816, 0.165, 21.448], [0.511, 9.602, 19.613], [3.114, 1.688, 14.47], [4.953, 3.236, 15.316], [0.583, 6.964, 19.308], [9.316, 5.415, 21.444], [9.312, 8.136, 21.257], [4.064, 5.738, 23.258], [5.86, 8.642, 19.038], [7.563, 9.55, 21.744], [5.815, 1.641, 22.829], [0.527, 5.624, 13.0], [2.233, -0.084, 15.518], [7.756, 9.285, 19.669], [9.618, 5.233, 15.435], [2.315, 1.641, 22.828], [4.026, 9.174, 19.682], [2.313, 5.417, 21.444], [0.603, 4.117, 19.592], [0.662, 9.109, 15.962], [9.008, 7.203, 19.288], [7.565, 0.492, 23.264], [9.316, 6.883, 22.838], [0.565, 8.178, 23.214], [5.816, 6.886, 22.84], [7.113, 5.177, 16.674], [7.56, 8.177, 23.216], [1.6, 6.313, 16.709], [3.608, 7.19, 16.776], [5.848, 9.943, 16.216], [3.038, 9.219, 11.246], [-0.173, 1.221, 13.015], [1.562, 5.627, 18.338], [1.17, 7.243, 14.539], [0.451, 0.816, 14.581], [9.397, 9.19, 16.122], [4.493, 2.242, 13.321], [2.312, 1.45, 17.012], [6.926, 6.807, 19.071], [3.519, 7.016, 15.019], [6.849, 6.867, 13.962], [7.411, 9.051, 15.376], [3.838, 1.533, 19.397], [5.426, 5.561, 14.794], [9.407, 7.855, 14.635], [0.123, 1.663, 18.964], [1.604, 3.932, 15.052], [9.199, 8.399, 17.782], [4.591, 5.541, 16.944], [0.7, 2.882, 12.384], [4.11, 4.397, 13.294]]}, "notes_on_the_results": {"known_limit": "Where our DFT code holds a lanthanide's 4f shell in the core, it uses pslibrary's PAW files with an added f projector. That projector was set by agreement with VASP, so a repeat in VASP isn't wholly independent. "}, "run_times": ["melt and quench of 2 cells with the learned potential PET-MAD, 64 runs (167 atoms): 2,082 to 5,155 s each on 4 vCPUs (AMD EPYC, Intel Xeon).", "r²SCAN relaxation in our DFT code, 128 runs (167 atoms): 120 to 1,335 s each on 16 vCPUs (AMD EPYC, Intel Xeon).", "HSE06 single point in our DFT code, 4 runs (167 atoms): 457 to 1,070 s each on 16 vCPUs (AMD EPYC, Intel Xeon)."]}